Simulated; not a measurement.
{"formula": "Mo4Al17", "space_group": "C2/c", "property": "relaxed structure and formation energy", "method": {"name": "r²SCAN", "program": "dft", "known_error": "On alloys and other crystals with few anions or none in our tests, it missed measured formation enthalpies by 0.05 eV per atom and volumes by 1.5% on average. Its competing phases and elements may have used any of our builds. Put on one zero, their energies agreed within 0.13 meV per atom in nine of ten, but about one magnetic run in fifty ended in another state."}, "notes": ["A learned potential took the relaxation's first steps, and DFT finished it. No distortion of lower symmetry was looked for, except any that an order of spins or orbitals brings, so the crystal may be unstable against one.", "The hull is built from a list of measured and predicted phases of these elements, in the same method. Most of those were relaxed by a learned potential and then loosely by DFT, which in a few left the potential's cell as it was.", "In our tests the cohesive energies of 22 transition metals missed by 0.4 eV per atom on average, and a compound carries its elements' errors in proportion.", "The states at the Fermi level are averaged over about 0.1 eV.", "A label such as Mo1 counts that element's sites, in the structure's order.", "The formation energy is relative to bcc Mo and fcc Al.", "Our list of phases has no other structure of this formula, so none was compared.", "The relaxed crystal is itself among the listed phases, one from the Materials Project."], "values": {"formation_energy_eV_per_atom": -0.282, "energy_above_hull_meV_per_atom": 9, "cohesive_energy_eV_per_atom": 4.26, "band_gap_eV": 0.0, "states_at_fermi_level_per_eV_per_atom": 0.24, "unenhanced_sommerfeld_coefficient_mJ_per_K2_per_mol_of_atoms": 0.56, "density_g_per_cm3": 4.38, "volume_Å3_per_atom": 15.19, "magnetic_order": "none", "dimensions_of_bonding": 3, "is_polar": false, "nearest_neighbours_Å": {"Al–Al": 2.58, "Mo–Al": 2.62}, "neighbours": {"Mo1": "11 Al at 2.62 to 2.85 Å", "Mo2": "12 Al at 2.69 to 2.87 Å [anticuboctahedron]", "Al1, Al2, Al3 and Al4": "10 Al at 2.66 to 3.03 Å and 2 Mo at 2.66 to 2.74 Å [anticuboctahedron]", "Al5": "3 Mo (1 at 2.62, 1 at 2.66 and 1 at 2.71 Å) and 9 Al at 2.69 to 3.03 Å", "Al6": "8 Al at 2.58 to 3.12 Å and 4 Mo at 2.71 to 2.82 Å", "Al7, Al8 and Al9": "9 Al at 2.66 to 3.12 Å and 3 Mo at 2.73 to 2.87 Å [anticuboctahedron]"}, "shortest_distances_of_other_pairs_Å": {"Mo–Mo": 3.38}, "lowest_mixture_of_other_formulas": [{"formula": "MoAl5", "space_group": "P6_322", "share_of_atoms": 0.714, "formation_energy_eV_per_atom": -0.266, "structure_is_from": "the Materials Project"}, {"formula": "MoAl3", "space_group": "C2/m", "share_of_atoms": 0.286, "formation_energy_eV_per_atom": -0.355, "structure_is_from": "the Materials Project"}], "energy_above_that_mixture_meV_per_atom": 9}, "structure": {"cell": {"a": 9.145, "b": 4.898, "c": 28.684, "beta": 96.62}, "sites": [["Mo", "8f", 0.1131, 0.1416, 0.4595], ["Mo", "8f", 0.2047, 0.3425, 0.8204], ["Al", "4e", 0, 0.8155, 0.25], ["Al", "8f", 0.0313, 0.3288, 0.2009], ["Al", "8f", 0.0598, 0.1701, 0.6555], ["Al", "8f", 0.0961, 0.3179, 0.1058], ["Al", "8f", 0.1238, 0.1637, 0.5542], ["Al", "8f", 0.1268, 0.3607, 0.0071], ["Al", "8f", 0.1345, 0.345, 0.9141], ["Al", "8f", 0.1835, 0.1633, 0.3697], ["Al", "8f", 0.227, 0.1588, 0.273]], "relaxed_in": "r²SCAN", "before_relaxation": {"source": "a calculated one from the Materials Project", "space_group": "C2/c", "cell": {"a": 9.189, "b": 4.938, "c": 28.979, "beta": 96.65}, "sites": [["Mo", "8f", 0.1116, 0.14, 0.4588], ["Mo", "8f", 0.2036, 0.3453, 0.8203], ["Al", "4e", 0, 0.8066, 0.25], ["Al", "8f", 0.0326, 0.3273, 0.2006], ["Al", "8f", 0.0611, 0.1716, 0.656], ["Al", "8f", 0.0977, 0.3119, 0.1055], ["Al", "8f", 0.1266, 0.162, 0.5541], ["Al", "8f", 0.1271, 0.3622, 0.0071], ["Al", "8f", 0.1308, 0.3469, 0.9143], ["Al", "8f", 0.1831, 0.1623, 0.3697], ["Al", "8f", 0.2258, 0.1519, 0.2728]]}}, "notes_on_the_results": {"notes": ["No moments survive from a start with parallel spins."]}, "run_times": {"relaxation_and_ground_state": ["The learned potential PET-MAD, first guess at the structure, which DFT may not use (42 atoms): 12 s on 4 vCPUs (AMD EPYC).", "r²SCAN single point, 4 runs (42 atoms): from 10 s (60 k-points, light settings) to 24 s (160 k-points) on 16 vCPUs (AMD EPYC), summing to 66 s.", "r²SCAN relaxation (42 atoms, 60 k-points, 6 steps): 21 s on 16 vCPUs (AMD EPYC).", "r²SCAN single point with band energies (42 atoms, 80 k-points, bands at 123 k-points): 47 s on 16 vCPUs (AMD EPYC).", "Together these used 37 vCPU-minutes."]}}